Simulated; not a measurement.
{"formula": "Cs2HgPo", "space_group": "Fm-3m", "property": "relaxed structure and formation energy", "method": {"name": "r²SCAN+rVV10", "program": "our DFT code", "known_error": "On compounds with a large volume per atom in our tests, it missed measured formation enthalpies by 0.06 eV per atom and volumes by 1.7% on average."}, "notes": ["A learned potential took the relaxation's first steps, and DFT finished it. No distortion of lower symmetry was looked for, except any that an order of spins or orbitals brings, so the crystal may be unstable against one.", "The values with spin–orbit coupling rest on a further run, with no atom moved. All the others leave it out. In our tests on six compounds, our DFT code and VASP differed by 0.01 eV per atom on average in the coupling's effect on the formation energy.", "The hull is built from a list of measured and predicted phases of these elements, in the same method. Most of those were relaxed by a learned potential and then loosely by DFT, which in a few left the potential's cell as it was.", "Without spin–orbit coupling, which lowers free atoms of Tl, Pb, Bi and Po, the cohesive energy is too high.", "The density takes Po's mass number as 209.", "Our list of phases has no other structure of this formula, so none was compared.", "Nearly all the compounds of Po from which the hull is built are copies of like elements' compounds, so a missing competing phase is likelier than usual.", "Polonium has no stable isotope, so this crystal is radioactive.", "Without spin–orbit coupling, the gap in r²SCAN+rVV10 of a compound of Pb, Bi or Po can be far wider than the real one, as it is in PbTe and Bi₂Te₃.", "With spin–orbit coupling a gap in r²SCAN+rVV10 is usually too narrow, so it needn't be nearer the real one than the gap without."], "values": {"formation_energy_eV_per_atom": -0.85, "energy_above_hull_meV_per_atom": 4, "cohesive_energy_eV_per_atom": 2.04, "band_gap_eV": 1.9, "gap_is_direct": false, "least_direct_gap_eV": 2.14, "density_g_per_cm3": 6.19, "volume_Å3_per_atom": 45.33, "magnetic_order": "none", "formation_energy_with_spin_orbit_eV_per_atom": -0.798, "band_gap_with_spin_orbit_eV": 1.39, "least_direct_gap_with_spin_orbit_eV": 1.54, "dimensions_of_bonding": 3, "is_polar": false, "nearest_neighbours_Å": {"Cs–Hg": 3.89, "Cs–Po": 3.89}, "neighbours": {"Cs": "4 Po at 3.89 Å, 4 Hg at 3.89 Å and 6 Cs at 4.49 Å", "Hg": "8 Cs at 3.89 Å [cube]", "Po": "8 Cs at 3.89 Å [cube]"}, "lowest_mixture_of_other_formulas": [{"formula": "Cs2Po", "space_group": "P6_3/mmc", "share_of_atoms": 0.545, "formation_energy_eV_per_atom": -1.135, "structure_is_by_analogy": true}, {"formula": "CsHg11", "space_group": "Pm-3m", "share_of_atoms": 0.273, "formation_energy_eV_per_atom": -0.126, "structure_is_by_analogy": true}, {"formula": "Cs5Po3", "space_group": "I4/m", "share_of_atoms": 0.182, "formation_energy_eV_per_atom": -1.105, "structure_is_by_analogy": true}], "energy_above_that_mixture_meV_per_atom": 4}, "structure": {"cell": {"a": 8.985}, "sites": [["Cs", "8c", 0.25, 0.25, 0.25], ["Hg", "4a", 0, 0, 0], ["Po", "4b", 0.5, 0.5, 0.5]], "relaxed_in": "r²SCAN+rVV10", "before_relaxation": {"source": "a guess, made by putting other elements into another crystal's structure, with its cell estimated from like compounds, by learned potentials and a fit to DFT's volumes", "space_group": "Fm-3m", "cell": {"a": 9.126}, "sites": [["Cs", "8c", 0.25, 0.25, 0.25], ["Hg", "4a", 0, 0, 0], ["Po", "4b", 0.5, 0.5, 0.5]]}}, "notes_on_the_results": {"notes": ["The formation energy is relative to bcc Cs, solid Hg and simple cubic Po.", "The relaxed crystal is itself among the listed phases, one built by analogy with a form of Cs₂HgTe.", "No moments survive from a start with parallel spins.", "The band gap is indirect, from L to a point near k = (0.48, 0, 0). The least direct gap lies at a point near k = (0.48, 0, 0). Here k is in the reciprocal axes of the conventional cell."]}, "run_times": {"relaxation_and_ground_state": ["The learned potential PET-MAD, first guess at the structure, which DFT may not use (4 atoms): 14 s on 4 vCPUs (Intel Xeon).", "Our DFT code, r²SCAN+rVV10 single point, 2 runs (4 atoms): 6 s (3×3×3 k-mesh) and 22 s (4×4×4 k-mesh, spin-polarised) on 4 vCPUs (Intel Xeon).", "Our DFT code, r²SCAN+rVV10 relaxation, 2 runs (4 atoms): 12 s (6×6×6 k-mesh, 2 steps) and 42 s (4×4×4 k-mesh, 9 steps) on 4 vCPUs (Intel Xeon).", "Our DFT code, r²SCAN+rVV10 single point with band energies, 3 runs (4 atoms, 4×4×4 k-mesh): from 7 s (bands at 33 k-points) to 10 s (bands at 24 k-points) on 4 vCPUs (Intel Xeon), summing to 24 s.", "Our DFT code, r²SCAN+rVV10+SOC single point with band energies (4 atoms, 3×3×3 k-mesh, bands at 9 k-points): 28 s on 4 vCPUs (Intel Xeon).", "Our DFT code, r²SCAN+rVV10+SOC single point with band energies (4 atoms, 3×3×3 k-mesh, with a search for the band edges over many further k-points): 29 s on 16 vCPUs (Intel Xeon).", "Together these used 18 vCPU-minutes."]}}